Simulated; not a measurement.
{"formula": "K2Cr3O10", "space_group": "P2_1/c", "property": "spin–orbit splittings at the band edges", "method": {"name": "r²SCAN with spin–orbit coupling", "program": "dft", "known_error": "In our tests on 11 semiconductors with no atom heavier than tellurium, r²SCAN's split-off energies were typically 5% under the measured ones (in Carrier and Wei, arXiv:cond-mat/0403409), while its gaps are usually too narrow, and its spin splittings have had only one test against measurement (Sakano et al., arXiv:1205.3005)."}, "notes": ["The bands, and so the gap, were made self-consistent with spin–orbit coupling, with no atom moved.", "The crystal has an inversion, which with time reversal keeps every level twofold, so no band's spins are split.", "Coordinates of k are in the reciprocal axes of the conventional cell.", "The remaining notes are on the crystal's structure and ground state.", "The gap in r²SCAN is typically 20 to 30% too narrow, by our tests."], "values": {"r²SCAN_gap_without_the_coupling_eV": 2.27, "r²SCAN_gap_with_the_coupling_eV": 2.27, "valence_top_at": "near k = (0.42, 0.33, 0.08)", "conduction_bottom_at": "near k = (0.17, 0, 0.17)", "valence_spin_splitting_meV": 0, "valence_spin_splitting_coefficient_α_eV_Å": 0, "conduction_spin_splitting_meV": 0, "conduction_spin_splitting_coefficient_α_eV_Å": 0}, "structure": {"cell": {"a": 7.405, "b": 17.621, "c": 9.599, "beta": 130.03}, "sites": [["K", "4e", 0.0155, 0.0928, 0.3773], ["K", "4e", 0.4227, 0.2014, 0.941], ["Cr", "4e", 0.0554, 0.7201, 0.5282], ["Cr", "4e", 0.2438, 0.5881, 0.8331], ["Cr", "4e", 0.4161, 0.5029, 0.6524], ["O", "4e", 0.0413, 0.6407, 0.6395], ["O", "4e", 0.0738, 0.6926, 0.3782], ["O", "4e", 0.1364, 0.5657, 0.9263], ["O", "4e", 0.1791, 0.2303, 0.5648], ["O", "4e", 0.1969, 0.5232, 0.4469], ["O", "4e", 0.3154, 0.5063, 0.7823], ["O", "4e", 0.2832, 0.7314, 0.1802], ["O", "4e", 0.3818, 0.0664, 0.7614], ["O", "4e", 0.4724, 0.6382, 0.9669], ["O", "4e", 0.4849, 0.5799, 0.3337]], "relaxed_in": "r²SCAN", "starting_structure": "a measured one from the Crystallography Open Database"}, "ground_state": {"method": "r²SCAN", "program": "dft", "energy_above_hull_meV_per_atom": 17, "magnetic_order": "none"}, "notes_on_the_results": {"notes": ["Without the coupling, neither edge is a threefold level that lies clear of the other bands, so no split-off energy is given."]}, "run_times": {"this_property": ["r²SCAN+SOC single point with band energies (60 atoms, 12 k-points, with a search for the band edges over many further k-points): 48 s on 16 vCPUs (AMD EPYC)."]}}